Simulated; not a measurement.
{"defect": "a dangling bond on Si, backed by three C", "passivant": "OH", "place": "0.7 Å into the 4H-SiC from interface 1, the Si face, (0001), of 4H-SiC under SiO₂", "stack": "SiO₂ on the polar faces of 4H-SiC (model 3)", "series": ["one dangling bond's passivants (at H183, a dangling bond on Si, backed by three C) in a stack of SiO₂ on the polar faces of 4H-SiC (model 3), by the passivant"], "model": "The clean cell has 280 atoms and is 11.1 × 11.1 Å in the plane. It repeats 15 Å of 4H-SiC and 12 Å of amorphous SiO₂, with no vacuum. In the plane the 4H-SiC has r²SCAN's lattice constant (a = 3.078 Å). The film is one small, fully bonded network of about 2.2 g/cm³, which stands in for the glass. Interface 1 has 11 Si–O bonds to the film, with one C adatom on a hollow between three Si (the H3 site). Interface 2 has six C–Si and three C–O bonds to the film. The cell is one of 48 networks that were annealed by switching bonds under a model of springs, with eight H atoms on chosen sorts of site. The learned potential PET-MAD relaxed the lowest, and r²SCAN chose among eight for a low energy, a clean gap, a small field in the channel and a usual density. The cell was aged until 47 anneals and pushes with PET-MAD proposed nothing that r²SCAN put 0.01 eV lower. r²SCAN then relaxed its atoms and its period. A real interface has many local structures, and this is only one.", "method": "Plane-wave PAW DFT in our DFT code, with waves that fade out about a cutoff of 510 eV and end at 561, the one k-point (¼, ¼, ¼) and 0.01 eV of Gaussian smearing. The meta-GGA r²SCAN and the screened hybrid HSE06 each relaxed all the atoms, at a fixed lattice. The learned potential PET-MAD, which knows no charge, relaxed 12 starts of the bare defect and 50 with the passivant, and proposed their forms. Rough neutral single points, and then the relaxed states' orbitals, suggested which charges could be stable with the Fermi level between about -1.6 and 4.7 eV on HSE06's scale below. No charge past ±4 was tried, nor past ±2 in a cell that differs from the clean one only by an O atom or an added H. r²SCAN relaxed the likeliest forms, and any that were built by rule, with the charge +1, 0 or −1 when bare and 0 with the passivant. In each charge that the passivated one held, it also relaxed any new form among the lowest two that another learned potential found from those forms and 32 or more distortions. For the passivated defect that search had two rounds, whose starts and forms are counted together, repeats included. The second had more and other distortions, and handed up to twice as many forms to r²SCAN. HSE06 relaxed the lowest of them, and further starts. Each charge's lowest state was then solved again with a free spin and a search for lower electronic states. A charge counts only if it stays at the defect, and its periodic images are removed by this study's own solution of Komsa and Pasquarello's model for layered dielectrics. The single points are only of the charges that HSE06 holds. So small a cell can't show a shallow level. A layer's band edges are calculated apart, in the same functional on a k-mesh, and lined up by the potential at its inner atoms. They are the bulk material's, and lack a thin layer's confinement, though a monolayer's are those of the lone sheet. A crystal's have r²SCAN's shift from spin–orbit coupling, which nothing else has, and a glass's lie in the tails of its bands. No energy has vibrations or temperature.", "known_errors": "Against 10 measured activation energies of H₂'s reaction with dangling bonds and of the H's loss, with zero-point terms, HSE06 was 0.35 eV off on average (16% of their size). That missed our marks, but beat predicting no change between like cases. The others' mean misses were: HISS 0.36 eV (17%), r²SCAN 0.39 eV (18%). At the Si and Ge of a channel, its barriers counted from H₂ in the gas were on average 0.33 eV too low (21%), and its energies to free an H atom 0.48 eV too high (18%). Some of the measured barriers count from H₂ dissolved in the oxide, which could move that first error by 0.1 eV (6%) either way. Those are all in Si, SiGe, SiC or SiO₂, and no other material's, passivant's or step's energy was checked. r²SCAN's anharmonic X–H stretches were on average 2.6% from 12 measured ones, some of them on free surfaces. That failed our check, as it did no better between like cases than predicting no change. Against 10 measured levels of dangling bonds at Si and SiC under SiO₂, HSE06 was 0.58 eV off on average (28% of the gap). That failed our check, as it did no better between like cases than predicting no change. On Si its +1/0 levels were on average 0.31 eV too low (28%), and its 0/−1 levels 0.13 eV too high (12%). On SiC those of a C adatom over a second-layer C, which may not be the measured centre, were 2.01 eV too high (62%). On the hollow site, which was tried afterwards, its +1/0 level was 0.43 eV too low (13%), and its 0/−1 level 0.92 eV too high (28%). Against 46 measured levels of main-group defects in bulk crystals, placed in the middle of such stacks' channels, HSE06 gave a value for 43, and was 0.13 eV off on average (7% of the gap). That missed our marks, but beat predicting no change between like cases. Against 24 measured levels of transition metals placed likewise, HSE06 was 0.18 eV off on average (13% of the gap). That passed our check. Against 9 measured levels in insulators, which are less surely assigned, HSE06 gave a value for 7, and was 0.54 eV off on average (8% of the insulator's calculated gap), mostly too low. That missed our marks, but beat predicting no change between like cases. Against 36 measured valence offsets at insulators, HSE06 was 0.73 eV off on average (36% of their size), mostly too low. That missed our marks, but beat predicting no change between like cases. HSE06's isotropic hyperfine couplings were a median of 22% from 9 measured ones. That missed our marks, but beat predicting no change between like cases. This stack's HSE06 barrier for holes from 4H-SiC into amorphous SiO₂, at its (0001) face, is 0.30 eV (11%) under the median of 4 laboratories' measurements, which span 1.1 eV. This stack's HSE06 barrier for electrons from the valence edge of 4H-SiC into amorphous SiO₂, at its (0001) face, is 1.05 eV (18%) under one laboratory's measurement. A 4×4 k-mesh moved r²SCAN's formation energies of seven defects by up to 0.03 eV (about 1%) in a stack on Si that is 12 Å wide, and a Si vacancy's by 0.18 eV (about 5%) in one of 11 Å. The search for forms had one round unless the method says two, and it can miss a lower one, above all in a glass. After one round, a harder search put some charge over 0.1 eV lower in r²SCAN in 18 of 70 random defects, by 0.55 eV on average (19% of those formation energies) and up to 1.3. After two, a third round did so in 8 of 50 others, by 0.47 eV on average (23% of those formation energies) and up to 1.0. A state with fewer than two unpaired electrons had our DFT code's light search for lower electronic states, and its standard one lowered none of 180 such states. In 139 defects, VASP's r²SCAN levels on the same structures differed by 0.02 eV on average (0.8% of the first layer's HSE06 gap). In 73 cases drawn at random, a wider search from another seed found a passivated form over 0.1 eV lower in r²SCAN for 21, by up to 3.44 eV (74% of its binding energy). In 69 cases, VASP's r²SCAN binding energy on the same structures differed by 0.03 eV on average (0.5%).", "notes": ["The stack was built round an H atom at this site, so a larger passivant may have less room than one that was there as the insulator grew.", "In each charge the search preferred forms in which the passivant stays as a cap on that atom. One with other bonds can be lower.", "With the passivant: No other charge was run, as no form had an orbital at the defect that could take one in that range. This cell can't show a shallow level.", "With the passivant: The defect may have further levels in its own layer's wider gap, since a charge whose orbital lies in the bands of 4H-SiC can't be kept on it here.", "With the passivant: In charge 0 it lies 0.6 Å into the amorphous SiO₂ from interface 1, the Si face, (0001), of 4H-SiC under SiO₂."], "conventions": "Edges, levels and orbitals count from each functional's own valence edge of 4H-SiC, where that layer comes nearest to the bare defect. A built-in field makes that edge vary with depth, which moves any energy that changes the charge. A binding energy is what it takes to remove the passivant, and a reaction energy is negative where passivation gives energy off. An energy at an edge or at mid-gap has the Fermi level there in 4H-SiC, and each defect in its lowest held charge. Atoms keep their numbers in the clean stack, added ones follow those, and z runs across the layers. Each near atom is at its periodic image nearest the defect, so a bond may cross the cell's edge. An IAO charge is an atom's charge in our DFT code's intrinsic atomic orbitals.", "band_edges_eV": {"HSE06": {"4H-SiC": {"valence": 0.0, "conduction": 3.13}, "amorphous SiO₂": {"valence": -2.52, "conduction": 4.96}}, "HISS": {"4H-SiC": {"valence": 0.0, "conduction": 3.67}, "amorphous SiO₂": {"valence": -2.88, "conduction": 5.66}}, "TASK": {"4H-SiC": {"valence": 0.0, "conduction": 2.96}, "amorphous SiO₂": {"valence": -2.31, "conduction": 6.19}}, "r²SCAN": {"4H-SiC": {"valence": 0.0, "conduction": 2.6}, "amorphous SiO₂": {"valence": -2.07, "conduction": 4.29}}, "G₀W₀ from HSE06, in the bulk crystal, on HSE06's scale, with no like correction to the defect's levels": {"known_error": "G₀W₀'s edges aren't shown to be better than the hybrids'. It has no vertex terms or vibrations, its gap of Si is 1.41 eV, or 26% over the 1.12 measured at room temperature, and a start from r²SCAN made seven crystals' gaps 6 to 15% narrower.", "4H-SiC": {"valence": -0.68, "conduction": 3.01}}}, "binding_energy_eV": {"against a free OH radical": {"with both in charge 0": {"HSE06": 5.43, "HISS": 5.53, "r²SCAN": 5.55}, "at the valence edge": {"HSE06": 3.88, "HISS": 3.71, "r²SCAN": 4.48}, "at mid-gap": {"HSE06": 5.43, "HISS": 5.53, "r²SCAN": 5.55}, "at the conduction edge": {"HSE06": 5.13, "HISS": 5.17, "r²SCAN": 5.38}}}, "reaction_energy_at_mid-gap_eV": {"exchanging atoms with O₂ molecules and H₂ molecules": {"HSE06": -5.04, "HISS": -5.3, "r²SCAN": -5.1}, "from H₂O, giving off 1/2 H₂": {"HSE06": -2.42, "HISS": -2.55, "r²SCAN": -2.61}}, "effect on the gap of 4H-SiC": {"bare, it has a deep level in the gap; with the passivant, it is neutral across the gap": ["HSE06", "HISS", "r²SCAN"]}, "lowest_held_charges_as_the_Fermi_level_rises_through_that_gap": {"bare": {"HSE06": ["+1", "0", "−1"], "HISS": ["+1", "0", "−1"], "TASK": ["+1", "0", "−1"], "r²SCAN": ["+1", "0", "−1"]}, "passivated": {"HSE06": ["0"], "HISS": ["0"], "r²SCAN": ["0"]}}, "charge_transition_levels_eV": {"bare": {"+1/0": {"HSE06": 1.54, "HISS": 1.82, "TASK": 1.19, "r²SCAN": 1.07}, "0/−1": {"HSE06": 2.84, "HISS": 3.31, "TASK": 2.63, "r²SCAN": 2.44}}, "passivated": "No deep level was found."}, "agreement_of_the_functionals": {"spread_of_the_binding_energy_at_mid-gap": "0.12 eV, or 2% of HSE06's binding energy", "all_give_the_reaction_with_the_elements_one_sign": true, "all_give_one_effect_on_the_gap": true}, "bare_at_mid-gap_in_HSE06": [{"charge": "0", "net_spin_moment_mu_B": 1, "atoms": [{"atom": "Si179", "bonds_angstrom": {"C153": 1.889, "C163": 1.899, "C165": 1.909}, "bond_angles_degrees": [109.1, 110.3, 114.0], "iao_charge": 0.74, "iao_charge_in_the_clean_stack": 0.9}], "largest_move_of_a_host_atom_angstrom": {"within 5 Å": 0.03, "beyond": 0.0}, "hirshfeld_spins": {"Si179": 0.6}, "hyperfine_couplings_MHz": [{"atom": "Si179", "isotope": "Si-29", "isotropic": -584.0, "principal_values": [-727.5, -512.5, -512.0]}, {"atom": "Si148", "isotope": "Si-29", "isotropic": -35.2, "principal_values": [-41.0, -32.6, -31.9]}, {"atom": "C165", "isotope": "C-13", "isotropic": 27.5, "principal_values": [22.5, 22.8, 37.4]}, {"atom": "Si150", "isotope": "Si-29", "isotropic": -31.2, "principal_values": [-36.5, -28.9, -28.0]}], "localised_orbitals": [{"eV": 0.98, "spin": "up", "filling": 1.0, "share_on_the_near_atoms": 0.87, "largest_shares": {"Si179": 0.52}}, {"eV": 3.28, "spin": "down", "filling": 0.0, "share_on_the_near_atoms": 0.76, "largest_shares": {"Si179": 0.4}}], "included_correction_for_periodic_images_eV": 0.0}], "passivated_in_HSE06": [{"charge": "0", "net_spin_moment_mu_B": 0, "atoms": [{"atom": "O281", "bonds_angstrom": {"H282": 0.96, "Si179": 1.642}, "bond_angles_degrees": [115.9], "iao_charge": -0.83}, {"atom": "H282", "bonds_angstrom": {"O281": 0.96}, "iao_charge": 0.41}, {"atom": "Si179", "bonds_angstrom": {"O281": 1.642, "C153": 1.879, "C163": 1.896, "C165": 1.903}, "bond_angles_degrees": [106.8, 107.9, 108.4, 109.9, 110.8, 112.9], "iao_charge": 1.27, "iao_charge_in_the_clean_stack": 0.9}], "new_bonds_angstrom": {"Si179–O281": 1.64, "O281–H282": 0.96}, "largest_move_of_a_host_atom_angstrom": {"within 5 Å": 0.06, "beyond": 0.02}, "included_correction_for_periodic_images_eV": 0.0, "near_atoms_angstrom": {"O281": [0.21, -0.22, 0.4], "H282": [-0.38, 0.39, 0.85], "Si179": [0.17, -0.17, -1.24], "C165": [0.6, 1.6, -1.79], "C163": [-1.51, -0.75, -1.9], "C153": [1.48, -1.37, -1.85], "O260": [-2.83, 0.39, 0.2], "O221": [-1.09, 2.78, 0.37], "O271": [0.67, -3.08, 0.26], "Si180": [-0.77, 2.8, -1.27], "Si177": [-2.81, 0.49, -1.42], "Si172": [2.36, 2.13, -1.19], "O264": [3.37, -0.67, 0.42], "Si178": [0.96, -3.1, -1.36], "Si171": [3.2, -0.86, -1.21], "Si191": [0.97, -2.97, 1.84], "O273": [-0.21, -2.38, 2.79], "O231": [2.16, -2.0, 2.23], "Si150": [0.6, 1.58, -3.74], "Si148": [-1.52, -0.7, -3.82], "Si138": [1.46, -1.38, -3.78]}}], "hydrogen's_vibrations_in_r²SCAN": {"charge": "0", "stretches_with_only_that_bond's_atoms_moving_per_cm": [{"bond": "O281–H282", "length_angstrom": 0.963, "with_H": {"harmonic": 3806, "anharmonic_fundamental": 3638}, "with_D": {"harmonic": 2770, "anharmonic_fundamental": 2681}}]}, "run_times": ["r²SCAN relaxation in our DFT code, 5 runs (279 to 280 atoms): 40 to 180 s each on 16 vCPUs (AMD EPYC, Intel Xeon).", "search of the defect's forms with the learned potential PET-MAD, 3 runs (279 to 281 atoms): 338 to 1,115 s each on 16 vCPUs (AMD EPYC).", "r²SCAN single point with a search for lower states in our DFT code, 4 runs (279 to 280 atoms): 90 to 271 s each on 16 vCPUs (AMD EPYC).", "r²SCAN rough single points on the proposed forms in our DFT code, 2 runs (279 to 281 atoms): 98 to 104 s each on 16 vCPUs (Intel Xeon).", "HSE06 relaxation in our DFT code (280 atoms): 263 s on 16 vCPUs (AMD EPYC).", "HSE06 single point with a search for lower states in our DFT code, 4 runs (279 to 280 atoms): 31 to 43 s each on one H200.", "HSE06 relaxation in our DFT code, 3 runs (279 atoms): 14 to 21 s each on one H200.", "HISS single point with a search for lower states in our DFT code, 4 runs (279 to 280 atoms): 44 to 70 s each on one H200.", "TASK single point with a search for lower states in our DFT code, 4 runs (279 to 280 atoms): 89 to 264 s each on 16 vCPUs (AMD EPYC).", "r²SCAN relaxation in our DFT code, 2 runs (281 atoms): 11 to 12 s each on one H100.", "relaxations with a learned potential, and not DFT, 2 runs (281 atoms): 9 to 16 s each on one shared H100.", "r²SCAN single point with a search for lower states in our DFT code (281 atoms): 11 s on one H100.", "HSE06 relaxation in our DFT code (281 atoms): 13 s on one H100.", "HSE06 single point with a search for lower states in our DFT code (281 atoms): 34 s on one H100.", "HISS single point with a search for lower states in our DFT code (281 atoms): 46 s on one H100.", "r²SCAN displacements of hydrogen in our DFT code (281 atoms): 302 s on 16 vCPUs (AMD EPYC 9755)."]}